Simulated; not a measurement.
{"formula": "MnPtSbO6", "space_group": "C2/c", "property": "Bader charges", "method": {"name": "r²SCAN+U (U = 1.7 eV on Mn), with Bader's analysis of the density", "program": "our DFT code", "known_error": "In our tests on over 100 crystals, our DFT code's and VASP's mean charges of an element differed by 0.01 e in the median, and by about 0.3 e at most, in perchlorates, where our DFT code's match a calculation with all the electrons."}, "notes": ["A Bader charge is not an oxidation state: in a salt it's usually smaller, and in an alloy it also counts how the atoms share the space.", "Our own script averages the atoms' charges, and gives any maximum of the density on a bond between two like atoms of a non-metal or metalloid to those atoms.", "The values leave out spin–orbit coupling.", "The remaining notes are on the crystal's structure and ground state.", "In our tests on oxides, the gap in r²SCAN with a U missed measured ones by 0.5 eV on average, and was about as often too wide as too narrow.", "r²SCAN+U can choose the wrong magnetic order, or give one to a crystal that really has none.", "With a U, an order of the d orbitals can distort a crystal far more than it really does."], "caution": "The crystal's structure or ground state is in some doubt; see the notes after the results.", "values": {"mean_charges_e": {"Mn": 1.9, "Pt": 1.66, "Sb": 3.03, "O": -1.1}, "mean_basin_volumes_Å3": {"Mn": 8.5, "Pt": 12.2, "Sb": 9.0, "O": 11.7}}, "structure": {"cell": {"a": 5.242, "b": 8.72, "c": 8.745, "beta": 93.46}, "sites": [["Mn", "4a", 0, 0, 0], ["Pt", "4e", 0, 0.3287, 0.25], ["Sb", "4e", 0, 0.6634, 0.25], ["O", "8f", 0.1462, 0.4972, 0.1301], ["O", "8f", 0.1621, 0.1733, 0.6288], ["O", "8f", 0.1649, 0.1652, 0.1247]], "relaxed_in": "r²SCAN+U (U = 1.7 eV on Mn)", "starting_structure": "a calculated one from the Alexandria database"}, "ground_state": {"method": "r²SCAN+U", "program": "our DFT code", "energy_above_hull_meV_per_atom": 86, "magnetic_order": "ferromagnetic"}, "notes_on_the_results": {"notes": ["The remaining notes are on the crystal's structure and ground state.", "The crystal's relaxation began in space group P-31c with 18 atoms in the primitive cell, and didn't keep that symmetry.", "Another structure of this formula, one built by analogy with a form of PtCrSbO₆, in space group Pc, lies 69 meV per atom below the crystal."]}, "run_times": {"this_property": ["Our DFT code, r²SCAN+U single point with Bader charges (36 atoms, 384 k-points, spin-polarised): 4.7 min on 16 vCPUs (AMD EPYC)."]}}